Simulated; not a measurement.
{"formula": "LiBiMgF6", "space_group": "P-31c", "property": "band gap", "method": {"name": "HSE06, without phonons or spin–orbit coupling, but for the values that name the coupling", "program": "dft", "known_error": "In our tests on 56 compounds of Tl, Pb or Bi, HSE06 without spin–orbit coupling missed the measured gap by 0.5 eV on average, and was usually too wide."}, "notes": ["HSE06's band edges were sought on its k-mesh, at points where the ground state's bands lie at or near their edges, and where its own levels pointed to a narrower gap. So a place that symmetry doesn't fix is usually taken from those bands, and is only rough.", "The change that spin–orbit coupling makes to the gap is from HSE06 made self-consistent with it.", "In our tests on 16 gaps under 4 eV, HSE06 with the coupling was 0.2 eV narrower than measured on average, and it can be 1 eV narrower in an ionic crystal.", "Coordinates of k are in the reciprocal axes of the conventional cell."], "structure": {"cell": {"a": 5.147, "c": 9.881}, "sites": [["Li", "2c", "1/3", "2/3", 0.25], ["Bi", "2b", 0, 0, 0], ["Mg", "2d", "2/3", "1/3", 0.25], ["F", "12i", 0.0052, 0.3584, 0.6383]], "relaxed_in": "r²SCAN", "starting_structure": "a calculated one from the Alexandria database"}, "values": {"band_gap_eV": 6.65, "gap_type": "indirect", "valence_top_at": "near k = (0.34, 0.32, 0.35)", "conduction_bottom_at": "Γ", "least_direct_gap_eV": 6.73, "least_direct_gap_at": "Γ", "band_gap_with_spin_orbit_eV": 5.51, "gap_type_with_spin_orbit": "direct, or nearly so", "least_direct_gap_with_spin_orbit_eV": 5.51}, "ground_state": {"method": "r²SCAN", "program": "dft", "energy_above_hull_meV_per_atom": 24, "band_gap_eV": 5.72, "band_gap_with_spin_orbit_eV": 4.6, "magnetic_order": "none"}, "run_times": {"this_property": ["HSE06 single point with band energies, 2 runs (18 atoms, 32 k-points, bands at 2 k-points): 27 to 32 s each on 16 vCPUs (Intel Xeon).", "HSE06+SOC single point with band energies (18 atoms, 32 k-points, bands at 2 k-points): 4.6 min on 16 vCPUs (Intel Xeon).", "Together these used 89 vCPU-minutes."]}}